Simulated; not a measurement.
{"material": "amorphous SiO₂/largely crystalline HfO₂ with an oxide layer of 75% Ti and 25% Y", "family": "dipole layers between amorphous silica and largely crystalline hafnia", "design": {"dopant": "Ti", "codopant": "Y", "share": 25}, "added_cations_1e14_per_cm2": {"Ti": 5.44, "Y": 1.81}, "method": "Learned potentials made this structure. NEP89 quenched the two films, and PET-MAD relaxed them, and then, with every mass set to 25 u, melted the middle of the stack at 5000 K, held it at 3200 K for 4.5 ps, cooled it to 1400 K in 9 ps and then to 100 K, and relaxed it. r²SCAN at 500 eV (PAW, Γ point, dipole correction) then relaxed it for up to 12 steps, towards 0.12 eV/Å. Atoms tagged 0 stayed where the potentials put them, and those tagged 2 moved as one body. The undoped stacks' and crystalline oxides' values were calculated beforehand in the DFT code, with the same PAW files. A threshold shift is the vacuum step of a blank, which is the same stack with a layer of HfO₂, less this stack's.", "check_against_measurements": "This method missed its check: for six elements, differences between mean shifts were 0.32 V off, where 0.25 was allowed and predicting no change gives 0.44. That supports a large change's direction, and not its size. The other quantities are unchecked. Measured with Ti alone, in other stacks: about +0.25 V for 1 nm of its oxide (Maeng et al., Applied Physics Letters 96, 082905, 2010). Measured with Y alone, in other stacks: −0.14 V for 0.1 nm of its oxide, and −0.22 V for 0.7 nm (Zheng et al., IEEE Transactions on Electron Devices, 2022).", "limits": "There is no silicon channel, gate metal or fixed charge, and the layer was put at the interface by hand. The potentials have no explicit long-range electrostatics. PET-MAD's energies favour large dipoles more than r²SCAN's do, so it probably exaggerates differences between layers. The slab's free faces can set its gap. The melt's height is fixed by an assumed volume for each oxide, which the added thickness mostly repeats.", "note": "This is one small glass. Its step scatters from glass to glass by 0.6 to 1.2 V, depending on the layer, so only the mean of many is a prediction. A state's shares are as the DFT code divides it among the atoms, and another division would give other shares.", "zero_of_the_shifts": "The blank only adds HfO₂ to HfO₂, which should shift nothing, yet its vacuum step lies 0.26 ± 0.05 V from that of the stack with no layer, for an unknown cause. So the zero of these shifts is unsure by about that much, and those from the blank were mostly more negative than the measured ones. This layer's mean shift is negative from the blank and positive from the stack with no layer, so the calculation doesn't show which way it moves a threshold.", "threshold_shift_of_all_cells_V": {"mean": -0.105, "standard_error": 0.063, "cells": 127, "mean_from_the_stack_with_no_layer": 0.158}, "r2SCAN": {"vacuum_step_hafnia_less_silica_eV": -1.592, "slab_gap_eV": 3.05, "highest_filled_state_shares": {"O": 0.95, "Si": 0.0, "Hf": 0.04, "Y": 0.0, "Ti": 0.0}, "lowest_empty_state_shares": {"O": 0.2, "Si": 0.01, "Hf": 0.01, "Y": 0.0, "Ti": 0.79}, "threshold_shift_V": 0.302, "largest_force_left_eV_per_angstrom": 0.076, "dopants": {"Ti": {"effective_coordination_number": 4.26, "oxygen_bond_angstrom": 1.862, "share_of_its_oxygens_on_Si": 0.33, "share_of_its_oxygens_on_Hf": 0.52}, "Y": {"effective_coordination_number": 4.65, "oxygen_bond_angstrom": 2.217, "share_of_its_oxygens_on_Si": 0.2, "share_of_its_oxygens_on_Hf": 0.8}}, "Si_O_Si_bridges": 43, "oxygens_on_one_Si": 10, "O_O_bonds": 0}, "structure_from_the_learned_potentials": {"cell_angstrom": [10.5, 10.5, 29.0], "elements": "O O O Si O Si Si Si Si O O O Si O O Si O O Si O Si O O Si O Si O Si O Si O O O O O Si O O Si O Si O O O O O O Si O O O O O O O Si O Si Si Si Si O Si O O O O O Si O O O O Hf O Hf Hf O O O O O O O O O Hf Hf O O O Hf O Hf O O O O Hf O Hf O O O Hf O Hf Hf O O O O Hf Hf Hf O Hf Hf O Hf O O O Hf Hf Hf O O O Hf O Hf O O O O O O O O Hf O O O Y O Ti O Y Ti O O O Ti O O Ti O Ti O Ti O O O O O O", "tags": "10100111100101111100001100001000111111010101001000010001111010110101010022122122122221112121112222212211211121221221111211112212122111212111122211111111111111111111111", "positions_angstrom": [[2.771, 5.26, 10.192], [8.64, 5.703, 7.529], [1.77, 9.71, 9.108], [5.654, 4.928, 6.719], [6.681, 10.021, 8.829], [6.049, 0.967, 9.108], [0.472, 4.004, 11.74], [2.311, 6.262, 11.394], [1.561, 4.773, 9.203], [6.353, 4.644, 8.166], [8.553, 8.902, 7.411], [1.368, 2.709, 12.184], [1.719, 0.686, 8.51], [8.455, 0.699, 12.452], [8.202, 6.2, 11.78], [8.889, 9.881, 11.64], [4.873, 0.632, 10.23], [10.289, 9.225, 12.199], [2.967, 1.622, 5.941], [2.766, 3.223, 5.63], [8.082, 9.222, 8.908], [2.188, 3.916, 7.999], [7.73, 7.76, 9.596], [2.454, 1.902, 11.24], [8.873, 7.211, 5.382], [7.969, 4.474, 8.376], [9.904, 9.843, 5.37], [2.728, 4.519, 6.584], [9.432, 3.937, 12.229], [0.227, 0.651, 5.911], [0.451, 7.987, 6.752], [4.494, 1.259, 5.448], [6.714, 3.933, 11.944], [9.027, 10.005, 9.995], [8.329, 4.473, 9.906], [2.558, 8.352, 9.371], [1.744, 1.689, 9.781], [5.382, 7.224, 14.067], [8.563, 2.838, 5.988], [2.839, 0.375, 11.708], [8.208, 5.837, 5.958], [6.778, 2.094, 9.997], [2.876, 1.287, 7.535], [5.803, 7.071, 11.382], [8.455, 3.114, 7.602], [5.592, 3.574, 5.854], [1.14, 5.449, 12.217], [9.53, 8.482, 6.198], [0.432, 0.506, 7.527], [6.58, 5.996, 5.911], [1.726, 0.815, 5.249], [1.767, 7.566, 10.571], [4.114, 5.325, 6.845], [0.811, 6.047, 8.538], [7.326, 1.817, 5.573], [7.354, 7.432, 11.149], [1.283, 9.808, 14.582], [4.097, 9.994, 11.143], [1.962, 8.852, 15.763], [1.43, 6.865, 7.286], [4.856, 7.559, 12.618], [1.761, 5.754, 6.135], [8.119, 4.6, 11.501], [0.479, 4.018, 10.112], [8.563, 4.352, 5.302], [3.432, 6.749, 12.424], [5.712, 1.647, 7.686], [3.953, 8.813, 10.019], [5.797, 2.002, 6.116], [7.712, 8.791, 11.958], [2.737, 7.598, 7.916], [9.898, 2.016, 5.607], [8.256, 3.035, 21.938], [9.73, 10.034, 23.322], [7.011, 2.636, 14.648], [9.732, 3.034, 23.322], [1.893, 8.284, 22.219], [9.595, 8.633, 19.584], [0.526, 4.782, 23.69], [3.006, 6.534, 21.935], [4.546, 1.318, 20.125], [5.727, 6.536, 21.741], [8.585, 1.285, 23.751], [3.334, 4.784, 23.749], [8.254, 6.537, 21.938], [9.648, 4.447, 19.817], [0.997, 3.124, 19.664], [8.039, 9.798, 19.056], [0.525, 8.285, 23.693], [6.073, 3.0, 18.26], [5.726, 10.034, 21.741], [4.827, 9.885, 19.749], [6.842, 4.568, 20.132], [2.777, 6.556, 19.228], [0.479, 3.033, 21.734], [5.774, 1.284, 23.698], [3.008, 3.034, 21.934], [8.585, 8.286, 23.751], [4.48, 3.033, 23.325], [8.964, 0.885, 15.083], [7.143, 1.285, 22.226], [3.333, 1.285, 23.748], [6.62, 10.284, 15.27], [1.368, 4.471, 16.198], [7.145, 4.785, 22.224], [6.106, 10.178, 18.2], [9.907, 6.534, 19.834], [9.818, 1.868, 16.629], [0.477, 10.033, 21.735], [0.701, 6.374, 18.423], [0.477, 6.535, 21.736], [8.586, 4.787, 23.75], [2.826, 3.021, 16.598], [7.141, 8.286, 22.228], [1.895, 4.783, 22.219], [7.754, 1.231, 19.936], [6.275, 3.486, 16.248], [8.142, 3.139, 19.175], [8.29, 3.176, 17.117], [4.477, 10.034, 23.325], [4.399, 1.686, 16.228], [5.807, 1.307, 12.736], [4.38, 4.267, 15.964], [4.744, 10.331, 16.67], [1.894, 1.285, 22.218], [9.73, 6.535, 23.322], [1.794, 8.132, 20.126], [5.774, 4.784, 23.695], [9.577, 6.247, 16.377], [4.478, 6.533, 23.325], [5.729, 3.033, 21.74], [6.006, 6.553, 19.53], [1.387, 7.406, 15.045], [1.267, 1.791, 16.403], [3.332, 8.284, 23.747], [2.835, 6.55, 17.224], [0.525, 1.285, 23.69], [1.84, 4.92, 20.187], [8.116, 6.342, 18.798], [5.904, 7.015, 17.608], [4.804, 3.213, 19.75], [3.005, 10.035, 21.935], [8.254, 10.035, 21.938], [5.773, 8.284, 23.7], [4.672, 6.475, 15.912], [9.149, 8.641, 14.688], [0.944, 6.151, 16.548], [3.5, 10.14, 18.244], [1.089, 9.879, 19.111], [8.329, 9.766, 15.869], [4.663, 9.187, 12.421], [9.137, 0.15, 17.481], [3.589, 8.935, 15.736], [7.245, 1.065, 13.864], [2.893, 3.138, 18.555], [7.953, 8.516, 17.186], [0.204, 8.596, 13.839], [1.633, 1.305, 20.149], [5.647, 2.508, 11.428], [6.855, 8.456, 20.105], [7.895, 6.618, 17.001], [1.19, 9.037, 17.133], [3.819, 2.806, 11.267], [4.389, 5.264, 19.49], [10.052, 2.232, 18.649], [6.867, 5.359, 16.022], [4.341, 7.857, 19.694]]}, "structure_after_r2SCAN": {"cell_angstrom": [10.5, 10.5, 29.0], "elements": "O O O Si O Si Si Si Si O O O Si O O Si O O Si O Si O O Si O Si O Si O Si O O O O O Si O O Si O Si O O O O O O Si O O O O O O O Si O Si Si Si Si O Si O O O O O Si O O O O Hf O Hf Hf O O O O O O O O O Hf Hf O O O Hf O Hf O O O O Hf O Hf O O O Hf O Hf Hf O O O O Hf Hf Hf O Hf Hf O Hf O O O Hf Hf Hf O O O Hf O Hf O O O O O O O O Hf O O O Y O Ti O Y Ti O O O Ti O O Ti O Ti O Ti O O O O O O", "tags": "10100111100101111100001100001000111111010101001000010001111010110101010022122122122221112121112222212211211121221221111211112212122111212111122211111111111111111111111", "positions_angstrom": [[2.844, 5.282, 10.137], [8.64, 5.703, 7.529], [1.77, 9.709, 9.114], [5.654, 4.928, 6.719], [6.681, 10.021, 8.829], [6.085, 0.984, 9.103], [0.557, 4.008, 11.752], [2.437, 6.25, 11.38], [1.596, 4.793, 9.198], [6.353, 4.644, 8.166], [8.553, 8.902, 7.411], [1.406, 2.682, 12.18], [1.719, 0.686, 8.51], [8.628, 0.804, 12.373], [8.339, 6.212, 11.791], [9.072, 9.976, 11.575], [4.921, 0.672, 10.24], [10.562, 9.502, 12.077], [2.967, 1.622, 5.941], [2.766, 3.223, 5.63], [8.082, 9.222, 8.908], [2.188, 3.916, 7.999], [7.849, 7.77, 9.613], [2.5, 1.9, 11.23], [8.873, 7.211, 5.382], [7.969, 4.474, 8.376], [9.904, 9.843, 5.37], [2.728, 4.519, 6.584], [9.513, 3.952, 12.235], [0.227, 0.651, 5.911], [0.451, 7.987, 6.752], [4.494, 1.259, 5.448], [6.784, 3.985, 11.918], [9.057, 10.064, 9.93], [8.381, 4.483, 9.895], [2.581, 8.361, 9.364], [1.774, 1.691, 9.78], [5.605, 7.343, 13.964], [8.563, 2.838, 5.988], [2.877, 0.369, 11.684], [8.208, 5.837, 5.958], [6.831, 2.104, 9.991], [2.876, 1.287, 7.535], [5.974, 7.175, 11.33], [8.455, 3.114, 7.602], [5.592, 3.574, 5.854], [1.301, 5.413, 12.226], [9.53, 8.482, 6.198], [0.432, 0.506, 7.527], [6.58, 5.996, 5.911], [1.726, 0.815, 5.249], [1.849, 7.57, 10.605], [4.114, 5.325, 6.845], [0.811, 6.047, 8.538], [7.326, 1.817, 5.573], [7.543, 7.476, 11.18], [1.748, 10.207, 14.44], [4.134, 10.014, 11.096], [2.444, 9.258, 15.628], [1.43, 6.865, 7.286], [4.993, 7.612, 12.543], [1.761, 5.754, 6.135], [8.21, 4.623, 11.492], [0.546, 4.033, 10.131], [8.563, 4.352, 5.302], [3.608, 6.74, 12.353], [5.712, 1.647, 7.686], [3.991, 8.851, 9.959], [5.797, 2.002, 6.116], [8.004, 8.807, 11.987], [2.737, 7.598, 7.916], [9.898, 2.016, 5.607], [8.822, 3.369, 21.856], [10.296, 10.368, 23.241], [7.376, 2.93, 14.55], [10.298, 3.368, 23.241], [2.459, 8.618, 22.138], [10.148, 8.969, 19.476], [1.092, 5.116, 23.608], [3.572, 6.868, 21.853], [5.064, 1.65, 20.056], [6.293, 6.87, 21.659], [9.151, 1.62, 23.669], [3.9, 5.118, 23.667], [8.82, 6.872, 21.857], [10.199, 4.786, 19.761], [1.524, 3.46, 19.575], [8.586, 10.13, 18.968], [1.091, 8.619, 23.612], [6.613, 3.329, 18.204], [6.292, 10.369, 21.66], [5.366, 10.211, 19.686], [7.415, 4.92, 20.055], [3.332, 6.892, 19.174], [1.045, 3.368, 21.653], [6.34, 1.618, 23.616], [3.574, 3.369, 21.853], [9.151, 8.621, 23.67], [5.046, 3.367, 23.243], [9.382, 1.239, 14.988], [7.709, 1.62, 22.145], [3.898, 1.619, 23.666], [7.063, 10.577, 15.25], [1.978, 4.904, 16.14], [7.71, 5.12, 22.143], [6.631, 10.508, 18.144], [10.449, 6.874, 19.76], [10.307, 2.212, 16.512], [1.043, 10.367, 21.654], [1.246, 6.7, 18.358], [1.043, 6.869, 21.654], [9.152, 5.121, 23.668], [3.352, 3.371, 16.528], [7.707, 8.62, 22.146], [2.461, 5.117, 22.138], [8.312, 1.575, 19.855], [6.792, 3.825, 16.191], [8.687, 3.486, 19.085], [8.803, 3.524, 17.01], [5.043, 10.368, 23.244], [4.912, 2.026, 16.206], [5.996, 1.429, 12.792], [4.911, 4.616, 15.973], [5.246, 10.673, 16.621], [2.46, 1.619, 22.137], [10.296, 6.869, 23.241], [2.336, 8.469, 20.048], [6.34, 5.118, 23.613], [10.125, 6.639, 16.281], [5.043, 6.867, 23.243], [6.295, 3.368, 21.659], [6.57, 6.89, 19.446], [1.885, 7.812, 14.935], [1.754, 2.203, 16.278], [3.898, 8.618, 23.665], [3.367, 6.999, 17.176], [1.091, 1.62, 23.609], [2.404, 5.242, 20.109], [8.678, 6.666, 18.698], [6.461, 7.41, 17.547], [5.319, 3.535, 19.67], [3.571, 10.369, 21.854], [8.82, 10.37, 21.857], [6.339, 8.618, 23.618], [5.18, 6.788, 15.92], [9.668, 8.98, 14.63], [1.495, 6.56, 16.48], [4.014, 10.442, 18.206], [1.662, 10.22, 19.018], [8.84, 10.124, 15.795], [4.729, 9.225, 12.36], [9.65, 0.508, 17.381], [4.065, 9.364, 15.627], [7.535, 1.323, 13.809], [3.424, 3.467, 18.478], [8.506, 8.868, 17.118], [0.672, 8.989, 13.701], [2.156, 1.648, 20.066], [5.714, 2.551, 11.429], [7.426, 8.784, 20.03], [8.45, 6.965, 16.907], [1.679, 9.424, 17.005], [3.863, 2.804, 11.29], [4.95, 5.599, 19.365], [10.579, 2.605, 18.526], [7.393, 5.699, 15.974], [4.894, 8.183, 19.655]]}, "run_times": ["melt and quench of 2 cells with the learned potential PET-MAD, 64 runs (167 atoms): 3,027 to 7,310 s each on 4 vCPUs (AMD EPYC, Intel Xeon).", "r²SCAN relaxation, 128 runs (167 atoms): 113 to 884 s each on 16 vCPUs (AMD EPYC, Intel Xeon).", "HSE06 single point, 4 runs (167 atoms): 478 to 940 s each on 16 vCPUs (AMD EPYC, Intel Xeon)."]}